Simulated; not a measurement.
{"material": "amorphous Al₀.₅Ta₀.₅O₁.₇₁N₀.₁₉ on monolayer MoSe₂", "family": "amorphous insulators on monolayer channels", "design": {"channel": "MoSe2", "host": "Ta", "guest": "Al", "share": 0.5, "nitrogen": 0.1}, "what": "one periodic stack of amorphous Al₀.₅Ta₀.₅O₁.₇₁N₀.₁₉ and monolayer MoSe₂, with two interfaces", "formula": "Al22Mo12Ta22H8N8O80Se24", "method": "A stack is periodic, with one perfect trigonal prismatic sheet of 12 formula units between the two faces of a film of the insulator. The film was melted and quenched alone by the learned potential PET-MAD, with every mass set to 25 u, and four hydrogens on each face, which extra anions balance (two H₂O in an oxide). Restraints kept it within 21 Å, the anions apart, and each hydrogen on an anion near its face. That potential, with D3's dispersion, laid the sheet on the film and set the stack's height. Then r²SCAN+rVV10 relaxed its atoms for up to about eight steps at Γ, and r²SCAN at one other k-point lined up the sheet and the film's middle by the potentials at their atoms. The insulator's edges are medians over 6 cells of the glass alone, which PET-MAD quenched and r²SCAN relaxed. They are from PBE0 with 1/ε∞ of exact exchange, in one snapshot of PET-MAD's zero-point and 300 K vibrations. The sheet is cut from the 2H crystal, as r²SCAN+rVV10 relaxes that. Its edges are the free sheet's in HSE06, each moved as spin–orbit coupling moves r²SCAN's. The code is our DFT code, but for the crystal, the spin–orbit shifts and the glass's ε∞, which are VASP's.", "check_against_measurements": {"summary": "This method failed its check, against 20 barriers for holes by photoemission on MoS₂ and WS₂ of one or more layers. A change of insulator was 1.31 eV off (root mean square), where 0.5 was allowed and predicting no change gives 1.28. The values were 1.0 eV off, and the worst, one each of TiO₂ and ZnO, 2.5 eV. Three changes of channel on silica were 0.95 eV off, against 0.57. Six conduction edges by internal photoemission were from 0.4 eV too low to 1.4 eV too high. These figures are from before hydrogen was tethered to the anions in the melt. The channel's gap, which the barrier for electrons subtracts, is unchecked, as are the density, the permittivity and the bonds.", "properties": {}}, "caveats": ["The barriers rest on the dipoles of the film's faces, which the potential and the assumed amount of hydrogen set, and the standard errors leave that out. The potential feels no long-range field, and nothing keeps a film unpolarised. So a stack's barriers are for the film's middle, between faces whose own can differ by 2 eV. An insulator that is grown on a sheet may meet it quite differently, and its screening of the sheet's gap isn't included.", "A stack has a gap if r²SCAN gives it over 0.3 eV at its one k-point. The others are averaged in, and the mean is unsound if they are the majority.", "By our own rule, a cell is partly crystallised if its cations' strongest Bragg peak is over half a perfect crystal's. Glassy ones have 0.15 to 0.4 of it, and some lie between.", "The hybrid's gaps of these glasses can miss those of real films by about 2 eV either way. Silica's is 9.9 eV against a measured 8.9 (Afanas'ev and Stesmans, 2000).", "The quick quench leaves defects in some films, such as molecules of water, or silicon with under four anions."], "this_stack": {"electron_barrier_ev": 1.324, "hole_barrier_ev": 2.237, "r2scan_gap_at_one_k_point_ev": 1.977}, "mean_of_all_stacks": {"electron_barrier_ev": 0.963, "hole_barrier_ev": 2.58, "percent_with_a_gap": 100.0}, "partly_crystallised": false, "strongest_bragg_peak_of_the_cations": 0.232, "closest_pair_across_without_hydrogen": {"atoms": "Se–O", "angstrom": 2.8}, "hydrogens_on_no_anion": 0, "oxygens_with_two_or_more_hydrogens": 1, "quench_ps": 13.8, "structure_from_learned_potential": {"lattice_angstrom": [[11.46, 0.0, 0.0], [-5.73, 9.924, 0.0], [0.0, 0.0, 26.497]], "sites_fractional": [["Mo", 0.1775, 0.6751, 0.0585], ["Se", 0.845, 0.3427, 0.9971], ["Se", 0.8434, 0.3414, 0.1209], ["Mo", 0.3418, 0.0066, 0.0597], ["Se", 0.0096, 0.6752, 0.9964], ["Se", 0.0097, 0.6735, 0.1205], ["Mo", 0.1755, 0.1731, 0.0598], ["Se", 0.8433, 0.842, 0.9969], ["Se", 0.8425, 0.8411, 0.1218], ["Mo", 0.3447, 0.5089, 0.0579], ["Se", 0.0102, 0.1738, 0.9969], ["Se", 0.0098, 0.1765, 0.122], ["Mo", 0.5096, 0.8418, 0.0596], ["Se", 0.1773, 0.5081, 0.9956], ["Se", 0.1796, 0.5089, 0.1196], ["Mo", 0.5097, 0.3413, 0.0593], ["Se", 0.1764, 0.0076, 0.997], ["Se", 0.1755, 0.0069, 0.1223], ["Mo", 0.6762, 0.675, 0.0591], ["Se", 0.3417, 0.3387, 0.9971], ["Se", 0.3432, 0.3425, 0.1215], ["Mo", 0.8438, 0.0085, 0.0596], ["Se", 0.511, 0.6772, 0.9965], ["Se", 0.5088, 0.6742, 0.1216], ["Mo", 0.6767, 0.1746, 0.0591], ["Se", 0.3436, 0.842, 0.9965], ["Se", 0.3422, 0.8403, 0.1219], ["Mo", 0.8425, 0.5079, 0.0589], ["Se", 0.5077, 0.1734, 0.9978], ["Se", 0.5101, 0.1745, 0.1217], ["Mo", 0.01, 0.8419, 0.0592], ["Se", 0.6753, 0.5077, 0.9964], ["Se", 0.6762, 0.5081, 0.1216], ["Mo", 0.011, 0.3418, 0.0589], ["Se", 0.6769, 0.0077, 0.9969], ["Se", 0.6767, 0.009, 0.122], ["Ta", 0.1811, 0.4517, 0.6181], ["O", 0.34, 0.4379, 0.6022], ["O", 0.221, 0.1331, 0.5251], ["Al", 0.0103, 0.0708, 0.3034], ["O", 0.0623, 0.6149, 0.5371], ["Ta", 0.7663, 0.7586, 0.5484], ["O", 0.0311, 0.4609, 0.2087], ["O", 0.1924, 0.874, 0.5293], ["O", 0.1459, 0.3051, 0.8796], ["O", 0.618, 0.2931, 0.6112], ["Ta", 0.261, 0.7766, 0.5629], ["O", 0.44, 0.673, 0.4434], ["O", 0.6526, 0.1748, 0.3055], ["Al", 0.8625, 0.0137, 0.4875], ["Al", 0.728, 0.4204, 0.7601], ["O", 0.6058, 0.4708, 0.7658], ["O", 0.4493, 0.8849, 0.2982], ["O", 0.538, 0.4842, 0.3926], ["O", 0.712, 0.2809, 0.7973], ["Ta", 0.0394, 0.1701, 0.827], ["N", 0.019, 0.8422, 0.7014], ["Ta", 0.2288, 0.5452, 0.4611], ["O", 0.486, 0.8809, 0.5384], ["Ta", 0.704, 0.488, 0.4133], ["O", 0.948, 0.0054, 0.2405], ["Ta", 0.664, 0.0262, 0.6831], ["Ta", 0.6395, 0.3284, 0.5387], ["Al", 0.1844, 0.2249, 0.485], ["Al", 0.6483, 0.7662, 0.662], ["O", 0.6821, 0.2349, 0.8962], ["Al", 0.9506, 0.5038, 0.4924], ["Al", 0.4209, 0.4678, 0.5406], ["O", 0.8386, 0.7414, 0.2691], ["O", 0.6526, 0.9201, 0.8457], ["Al", 0.3516, 0.7072, 0.6773], ["O", 0.3223, 0.6761, 0.2273], ["Al", 0.7564, 0.941, 0.3794], ["Al", 0.1551, 0.5967, 0.2424], ["O", 0.7974, 0.6233, 0.3635], ["N", 0.2555, 0.6393, 0.6173], ["O", 0.2432, 0.4633, 0.3956], ["N", 0.0774, 0.7118, 0.2501], ["O", 0.296, 0.0673, 0.6721], ["Ta", 0.1013, 0.3873, 0.3452], ["N", 0.6851, 0.0991, 0.6164], ["Ta", 0.7345, 0.8656, 0.7798], ["O", 0.3363, 0.9092, 0.6134], ["O", 0.8345, 0.4638, 0.2915], ["O", 0.0439, 0.3499, 0.5735], ["Ta", 0.5243, 0.027, 0.3408], ["Al", 0.1144, 0.9714, 0.5431], ["O", 0.3831, 0.0524, 0.3709], ["Al", 0.9187, 0.7182, 0.7486], ["Al", 0.7812, 0.3251, 0.3317], ["Al", 0.5138, 0.7589, 0.5067], ["Al", 0.9946, 0.2403, 0.7072], ["O", 0.6395, 0.4395, 0.4801], ["O", 0.2654, 0.7891, 0.7045], ["O", 0.022, 0.1159, 0.6798], ["O", 0.5212, 0.409, 0.5689], ["O", 0.4303, 0.5134, 0.8995], ["O", 0.3576, 0.4236, 0.7963], ["O", 0.8257, 0.6326, 0.5611], ["O", 0.0704, 0.9604, 0.6087], ["O", 0.9052, 0.4706, 0.6311], ["Al", 0.623, 0.0498, 0.5497], ["O", 0.5263, 0.0678, 0.7004], ["Al", 0.9328, 0.2692, 0.5215], ["O", 0.8213, 0.7643, 0.7826], ["O", 0.8857, 0.559, 0.755], ["Ta", 0.2128, 0.037, 0.3889], ["N", 0.8244, 0.2074, 0.6966], ["Ta", 0.4898, 0.6178, 0.3817], ["O", 0.6552, 0.7637, 0.3784], ["O", 0.6291, 0.9901, 0.3822], ["Al", 0.0607, 0.7117, 0.4139], ["Al", 0.4862, 0.4413, 0.6322], ["Ta", 0.6703, 0.1143, 0.8232], ["O", 0.4047, 0.2481, 0.8817], ["O", 0.0951, 0.2447, 0.3106], ["N", 0.8217, 0.3677, 0.5297], ["O", 0.1092, 0.391, 0.6803], ["O", 0.6939, 0.3396, 0.3845], ["O", 0.0548, 0.7147, 0.3486], ["O", 0.8649, 0.1882, 0.8544], ["O", 0.7824, 0.1025, 0.5184], ["O", 0.0163, 0.1812, 0.4954], ["N", 0.7814, 0.8323, 0.6123], ["O", 0.6658, 0.3302, 0.7017], ["O", 0.3125, 0.6515, 0.519], ["Ta", 0.9081, 0.6481, 0.3043], ["Ta", 0.4781, 0.521, 0.7429], ["O", 0.4291, 0.6305, 0.3191], ["O", 0.9342, 0.9053, 0.5203], ["O", 0.9061, 0.5791, 0.4425], ["O", 0.8988, 0.9971, 0.8165], ["O", 0.9218, 0.326, 0.3591], ["Ta", 0.333, 0.367, 0.8649], ["O", 0.2204, 0.1794, 0.4228], ["O", 0.2155, 0.9373, 0.8646], ["Al", 0.9523, 0.6006, 0.5871], ["O", 0.293, 0.4076, 0.4936], ["O", 0.0401, 0.4168, 0.474], ["O", 0.09, 0.7398, 0.6159], ["O", 0.1756, 0.6591, 0.4323], ["N", 0.7685, 0.9044, 0.7066], ["O", 0.047, 0.259, 0.7701], ["Ta", 0.7674, 0.2998, 0.6479], ["O", 0.4309, 0.345, 0.6877], ["O", 0.8774, 0.0092, 0.423], ["O", 0.5287, 0.8228, 0.6649], ["O", 0.6245, 0.8106, 0.248], ["O", 0.3653, 0.5743, 0.7061], ["Ta", 0.4558, 0.189, 0.7039], ["O", 0.391, 0.1518, 0.7677], ["O", 0.5575, 0.15, 0.5225], ["O", 0.6701, 0.0175, 0.7659], ["O", 0.568, 0.6963, 0.7716], ["Al", 0.4592, 0.746, 0.2671], ["O", 0.5875, 0.5927, 0.6671], ["O", 0.4896, 0.0579, 0.8385], ["Ta", 0.334, 0.0904, 0.8383], ["O", 0.1192, 0.8839, 0.4268], ["O", 0.8385, 0.9711, 0.32], ["O", 0.1174, 0.0194, 0.3302], ["Ta", 0.1947, 0.8722, 0.665], ["O", 0.6989, 0.8493, 0.499], ["O", 0.1428, 0.5249, 0.3036], ["O", 0.1894, 0.1441, 0.8225], ["Ta", 0.9497, 0.939, 0.6609], ["Al", 0.7838, 0.8595, 0.2653], ["O", 0.5504, 0.64, 0.5392], ["H", 0.9422, 0.4262, 0.2224], ["H", 0.9956, 0.0042, 0.2108], ["H", 0.1517, 0.804, 0.2619], ["H", 0.052, 0.7273, 0.2148], ["H", 0.8923, 0.272, 0.8719], ["H", 0.6426, 0.1846, 0.9271], ["H", 0.6253, 0.2729, 0.8881], ["H", 0.6708, 0.8988, 0.8788]]}, "structure_after_r2scan": {"lattice_angstrom": [[11.46, 0.0, 0.0], [-5.73, 9.924, 0.0], [0.0, 0.0, 26.497]], "sites_fractional": [["Mo", 0.1665, 0.6735, 0.0582], ["Se", 0.8353, 0.3433, 0.9967], ["Se", 0.8322, 0.34, 0.1209], ["Mo", 0.3313, 0.006, 0.059], ["Se", 0.9988, 0.6741, 0.9959], ["Se", 0.9993, 0.6731, 0.1209], ["Mo", 0.1644, 0.1722, 0.0592], ["Se", 0.8326, 0.8408, 0.9959], ["Se", 0.8313, 0.8395, 0.1216], ["Mo", 0.3343, 0.508, 0.0571], ["Se", 0.9987, 0.1731, 0.9961], ["Se", 0.999, 0.1747, 0.1219], ["Mo", 0.4984, 0.8397, 0.0589], ["Se", 0.1663, 0.5073, 0.9948], ["Se", 0.17, 0.5077, 0.1197], ["Mo", 0.499, 0.3402, 0.0586], ["Se", 0.1651, 0.0065, 0.9961], ["Se", 0.1648, 0.0061, 0.1221], ["Mo", 0.6648, 0.6738, 0.0584], ["Se", 0.3303, 0.3368, 0.9963], ["Se", 0.3326, 0.3414, 0.121], ["Mo", 0.8328, 0.0073, 0.0591], ["Se", 0.5001, 0.6757, 0.995], ["Se", 0.4982, 0.6728, 0.1213], ["Mo", 0.6658, 0.1737, 0.0583], ["Se", 0.3326, 0.8408, 0.9957], ["Se", 0.3319, 0.8396, 0.1216], ["Mo", 0.8317, 0.5076, 0.0588], ["Se", 0.497, 0.1724, 0.9966], ["Se", 0.4995, 0.1736, 0.1213], ["Mo", 0.9988, 0.8404, 0.0588], ["Se", 0.6651, 0.5071, 0.9957], ["Se", 0.6647, 0.5072, 0.1214], ["Mo", 0.0009, 0.3413, 0.0587], ["Se", 0.6662, 0.0052, 0.9962], ["Se", 0.6653, 0.0073, 0.1215], ["Ta", 0.185, 0.4585, 0.6166], ["O", 0.3448, 0.4469, 0.6012], ["O", 0.2264, 0.1354, 0.5253], ["Al", 0.003, 0.0636, 0.3044], ["O", 0.0635, 0.6137, 0.5402], ["Ta", 0.7724, 0.7628, 0.5489], ["O", 0.0239, 0.4576, 0.2094], ["O", 0.1934, 0.8742, 0.5296], ["O", 0.154, 0.3076, 0.8797], ["O", 0.6063, 0.2796, 0.6156], ["Ta", 0.267, 0.781, 0.5635], ["O", 0.4368, 0.6724, 0.4445], ["O", 0.648, 0.1683, 0.3087], ["Al", 0.8649, 0.0137, 0.4868], ["Al", 0.7422, 0.4317, 0.7599], ["O", 0.6206, 0.4832, 0.764], ["O", 0.4487, 0.879, 0.2995], ["O", 0.5347, 0.4804, 0.3957], ["O", 0.7233, 0.2891, 0.796], ["Ta", 0.0471, 0.1837, 0.8253], ["N", 0.0351, 0.8546, 0.703], ["Ta", 0.2254, 0.5444, 0.4631], ["O", 0.488, 0.8794, 0.5373], ["Ta", 0.7011, 0.4847, 0.4163], ["O", 0.9411, 0.9989, 0.2416], ["Ta", 0.6719, 0.0294, 0.681], ["Ta", 0.6337, 0.321, 0.5424], ["Al", 0.1865, 0.2241, 0.4847], ["Al", 0.6596, 0.7733, 0.6619], ["O", 0.6765, 0.1922, 0.8983], ["Al", 0.946, 0.501, 0.4975], ["Al", 0.4243, 0.4676, 0.5399], ["O", 0.8342, 0.7358, 0.2722], ["O", 0.6608, 0.9249, 0.8425], ["Al", 0.3608, 0.7136, 0.6781], ["O", 0.3163, 0.6696, 0.229], ["Al", 0.751, 0.9346, 0.3806], ["Al", 0.1493, 0.5905, 0.2437], ["O", 0.7961, 0.6201, 0.3669], ["N", 0.2612, 0.6469, 0.6184], ["O", 0.2398, 0.4631, 0.3975], ["N", 0.0723, 0.7062, 0.2521], ["O", 0.3111, 0.0775, 0.668], ["Ta", 0.0959, 0.3808, 0.347], ["N", 0.6935, 0.1027, 0.6145], ["Ta", 0.7468, 0.8724, 0.7798], ["O", 0.347, 0.9148, 0.6124], ["O", 0.8282, 0.459, 0.294], ["O", 0.0422, 0.3481, 0.5747], ["Ta", 0.5188, 0.0187, 0.343], ["Al", 0.1177, 0.9736, 0.5435], ["O", 0.3743, 0.0416, 0.3717], ["Al", 0.9411, 0.7329, 0.7529], ["Al", 0.7754, 0.3197, 0.3341], ["Al", 0.5166, 0.7575, 0.5063], ["Al", 0.0063, 0.2505, 0.7066], ["O", 0.6361, 0.431, 0.483], ["O", 0.2806, 0.801, 0.705], ["O", 0.0361, 0.1253, 0.6816], ["O", 0.5226, 0.4092, 0.5708], ["O", 0.4449, 0.5033, 0.9016], ["O", 0.3727, 0.4319, 0.7984], ["O", 0.8342, 0.6392, 0.5624], ["O", 0.0751, 0.9665, 0.6087], ["O", 0.9137, 0.4802, 0.6333], ["Al", 0.6254, 0.0484, 0.5492], ["O", 0.541, 0.0784, 0.6978], ["Al", 0.9338, 0.2662, 0.5225], ["O", 0.8364, 0.7747, 0.7844], ["O", 0.9011, 0.5705, 0.7571], ["Ta", 0.2056, 0.0298, 0.3896], ["N", 0.8363, 0.2156, 0.6929], ["Ta", 0.484, 0.6116, 0.3832], ["O", 0.6506, 0.7571, 0.3815], ["O", 0.6222, 0.9812, 0.3853], ["Al", 0.0549, 0.7074, 0.4167], ["Al", 0.4895, 0.4529, 0.6324], ["Ta", 0.6741, 0.119, 0.8197], ["O", 0.3946, 0.228, 0.8795], ["O", 0.0884, 0.2375, 0.3125], ["N", 0.8165, 0.3621, 0.5349], ["O", 0.1232, 0.4008, 0.6794], ["O", 0.6896, 0.3368, 0.3869], ["O", 0.051, 0.7064, 0.3512], ["O", 0.8737, 0.2016, 0.8502], ["O", 0.7836, 0.102, 0.517], ["O", 0.0186, 0.1809, 0.4954], ["N", 0.7918, 0.8404, 0.612], ["O", 0.6834, 0.3434, 0.7011], ["O", 0.3122, 0.6467, 0.5212], ["Ta", 0.9044, 0.6429, 0.3068], ["Ta", 0.4875, 0.5269, 0.7442], ["O", 0.4263, 0.625, 0.3203], ["O", 0.9385, 0.9087, 0.5197], ["O", 0.9023, 0.5747, 0.4465], ["O", 0.9099, 0.009, 0.815], ["O", 0.9175, 0.3226, 0.3613], ["Ta", 0.3399, 0.3612, 0.8659], ["O", 0.218, 0.1757, 0.4227], ["O", 0.205, 0.9253, 0.8293], ["Al", 0.961, 0.6123, 0.5906], ["O", 0.2941, 0.4063, 0.4939], ["O", 0.0358, 0.4157, 0.4766], ["O", 0.1009, 0.7502, 0.6173], ["O", 0.1733, 0.6592, 0.4352], ["N", 0.7808, 0.9098, 0.7055], ["O", 0.0548, 0.2778, 0.7696], ["Ta", 0.7777, 0.3052, 0.6463], ["O", 0.438, 0.356, 0.687], ["O", 0.8776, 0.0079, 0.4222], ["O", 0.5384, 0.8285, 0.664], ["O", 0.619, 0.801, 0.2482], ["O", 0.3768, 0.5831, 0.7072], ["Ta", 0.4758, 0.2056, 0.696], ["O", 0.4133, 0.1765, 0.7607], ["O", 0.5545, 0.1453, 0.5234], ["O", 0.6835, 0.0239, 0.7626], ["O", 0.5804, 0.7043, 0.7715], ["Al", 0.4547, 0.7393, 0.2677], ["O", 0.5965, 0.6012, 0.666], ["O", 0.4923, 0.0624, 0.8311], ["Ta", 0.3352, 0.0924, 0.8251], ["O", 0.1093, 0.8788, 0.4284], ["O", 0.8306, 0.9633, 0.3208], ["O", 0.1088, 0.0103, 0.3311], ["Ta", 0.2082, 0.8829, 0.6663], ["O", 0.7018, 0.8501, 0.4989], ["O", 0.137, 0.5156, 0.3043], ["O", 0.1986, 0.16, 0.8162], ["Ta", 0.9608, 0.9482, 0.6629], ["Al", 0.7787, 0.8532, 0.2658], ["O", 0.5543, 0.6396, 0.5385], ["H", 0.9338, 0.4264, 0.2212], ["H", 0.9862, 0.008, 0.21], ["H", 0.1452, 0.7995, 0.2636], ["H", 0.0436, 0.7191, 0.217], ["H", 0.9043, 0.2948, 0.8588], ["H", 0.6967, 0.1542, 0.9276], ["H", 0.5977, 0.1991, 0.9062], ["H", 0.6584, 0.8885, 0.8755]]}, "definitions": "The barrier for holes is the channel's valence edge less the insulator's, and that for electrons is the insulator's conduction edge less the channel's. By our own rule, the glass's valence edge passes over one filled level for every 20 anions, which in oxides usually puts it 0.2 to 0.7 eV under the highest, and with nitrogen can put it further. Its conduction edge passes over up to as many empty levels that are spread over fewer than ten atoms.", "run_times": ["r²SCAN and HSE06 on the channel in our DFT code, 2 runs (3 to 12 atoms): 10 to 58 s each on 16 vCPUs (AMD EPYC).", "melt, quench and vibrations of the glass with PET-MAD, 6 runs (110 atoms): 1,590 to 1,681 s each on 4 vCPUs (AMD EPYC).", "r²SCAN relaxation of the glass in our DFT code, 6 runs (110 atoms): 153 to 321 s each on 16 vCPUs (AMD EPYC, Intel Xeon).", "levels of the glass in our DFT code, once with HSE06 and twice with dielectric-dependent PBE0, 6 runs (110 atoms): 190 to 351 s each on 16 vCPUs (AMD EPYC).", "melt and quench of the film with PET-MAD, 16 runs (140 atoms): 858 to 1,289 s each on 4 vCPUs (Intel Xeon).", "relaxation of the sheet on the film with PET-MAD and D3, 16 runs (176 atoms): 309 to 745 s each on 4 vCPUs (AMD EPYC, Intel Xeon).", "r²SCAN+rVV10 relaxation of the stack in our DFT code, 16 runs (176 atoms): 89 to 219 s each on 16 vCPUs (AMD EPYC, Intel Xeon)."]}